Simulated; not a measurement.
{"title": "Diffusion of Fe through Ni₂Si, by Ni vacancies", "series": ["Fe in silicides, on a metal's site", "Guests in Ni₂Si, on the Ni site"], "method": "Plane-wave PAW DFT in our DFT code, in a neutral periodic cell of the ideal crystal, of fixed size, at 0 K, with no zero-point energy or spin–orbit coupling. The learned potential PET-OMat-S 1.0 proposed starting structures, and gives none of the values. r²SCAN relaxed them with quicker settings: a 2×2×2 k-mesh, a smearing of 0.2 eV, coarser grids, larger cores for a host's late metals, and plane waves that fade out around 390 eV. r²SCAN's energies are single points at those structures, on a 7×7×6 mesh (interpolated from a coarser one) with that cutoff at 510 eV and a search for lower electronic and magnetic states, and are extrapolated from a smearing of 0.1 eV to none. PBEsol, RPBE and optB86b-vdW gave single points on the coarse mesh, with spin only where r²SCAN has moments and with those structures stretched to each one's own lattice, and take r²SCAN's correction for the mesh.", "search": "The potential found 47 forms and tried 109 paths between them. r²SCAN then made 38 relaxations, screened the saddles that could matter by single points, and made 21 climbing-image elastic bands, from bent starts. No saddle's vibrations were calculated. The search allows one vacancy, within 4.6 Å of the guest, and at most one host atom on a wrong site, so it leaves out clusters of vacancies. This is diffusion through the perfect lattice, while in a real film grain boundaries are often much faster.", "definitions": "The migration barrier is the highest saddle of the lowest path found on which the guest can travel without end, over the defect's lowest form. The pair has to travel as a whole, so the vacancy must also get round the guest, or leave it and come back. A binding energy is positive where the two attract. The activation energies are the highest saddle over the lone guest on its site, with and without the cost of making the vacancy, and hold at low temperature while few guests are paired. But where a vacancy costs less than the binding energy, most guests on these sites are paired in equilibrium, so the one with equilibrium vacancies counts from the pair, and equals the migration barrier. Clusters aren't allowed for. A guest that prefers another sort of site has to pay that difference too. A removed host atom goes to a reservoir at either of two limits. Each is where the host meets that pure element (face-centred cubic Ni; diamond-cubic Si) or, if that comes first, where the other element's vacancies cost nothing. Each method has its own limits, which are named as in r²SCAN. These are outer bounds, which ignore antisites, the host's other compounds and any that the guest would form. A relaxation volume is by how much the defect would swell the crystal at a fixed shape (which the bulk modulus also assumes), and directions are on the conventional cell's three axes.", "known_errors": "Against measurements, the main method's activation energies with equilibrium vacancies, taken at a pure element's chemical potential or midway between the two and not at these records' narrower limits, were 51% off on average (2.25 eV, and at worst 101% too high, for Mo in MoSi₂) for 10 cases in TiC, ZrC, NbC, NiAl, MoSi₂, TiSi₂, CoSi₂ and TiN, and 9 were too high. That misses our mark for the values. The other functionals erred alike. The cell's size and the search's limits explain a part. The rest, which wasn't tested, is probably that real samples are off stoichiometry, and diffuse by clusters of defects or along boundaries. So diffusion in a real film may be many decades faster. The barrier wasn't checked apart from the other terms. In tests, a final mesh 1.6 times as dense moved 9 barriers by 0.01 eV on average (0.4% of their size, and 0.03 eV at most), and 21 vacancies' formation energies by 0.03 eV on average (1.4% of their size, and 0.13 eV at most). Cells of twice the size moved 14 barriers by 0.09 eV on average (3.0% of their size, and 0.39 eV at most), and 12 vacancies' formation energies by 0.07 eV on average (2.3% of their size, and 0.29 eV at most). VASP in our DFT code's place moved 7 barriers by 0.01 eV on average (0.3% of their size, and 0.02 eV at most), and 4 vacancies' formation energies by 0.01 eV on average (0.3% of their size, and 0.02 eV at most). The search can miss a lower path or form. Of 53 routes that a test searched again, twice as hard and with other potentials, 4 ended with a saddle or a resting form over 0.1 eV lower, and 2 with one that much higher, by up to 23% of the barrier. Binding energies are less sure in proportion. The denser mesh moved 7 of them by 0.03 eV on average (9% of their size, and 0.06 eV at most), and the larger cells moved 10 by 0.04 eV (10%, and 0.14 eV at most).", "host": {"name": "Ni₂Si", "structure": "Co₂Si type", "space_group": "Pnma (62)", "r²SCAN lattice constants, Å": [4.93, 3.698, 7.01], "r²SCAN bulk modulus, GPa": 219, "supercell": "96 sites, at least 10.19 Å from their images", "formation energy, eV per atom": {"r²SCAN": -0.53, "PBEsol": -0.62, "RPBE": -0.51, "optB86b-vdW": -0.54}, "r²SCAN mean Bader charges, e": {"Ni": -0.28, "Si": 0.56}, "r²SCAN chemical potentials, in eV from the pure elements'": {"Ni-rich": {"Ni": 0.0, "Si": -1.58}, "Si-rich": {"Ni": -0.79, "Si": 0.0}}}, "values": {"migration barrier, eV": {"r²SCAN": 1.31, "PBEsol": 1.33, "RPBE": 1.07, "optB86b-vdW": 1.23}, "vacancy's formation energy, eV": {"against pure Ni": {"r²SCAN": 1.15, "PBEsol": 1.26, "RPBE": 1.13, "optB86b-vdW": 1.16}, "Ni-rich": {"r²SCAN": 1.15, "PBEsol": 1.26, "RPBE": 1.13, "optB86b-vdW": 1.16}, "Si-rich": {"r²SCAN": 0.36, "PBEsol": 0.32, "RPBE": 0.36, "optB86b-vdW": 0.36}}, "activation energy with equilibrium vacancies, eV": {"Ni-rich": {"r²SCAN": 2.41, "PBEsol": 2.59, "RPBE": 2.2, "optB86b-vdW": 2.4}, "Si-rich": {"r²SCAN": 1.62, "PBEsol": 1.65, "RPBE": 1.43, "optB86b-vdW": 1.6}}, "binding energy of the lowest pair, eV": {"r²SCAN": 0.05, "PBEsol": -0.01, "RPBE": 0.01, "optB86b-vdW": 0.0}, "activation energy at a fixed concentration of vacancies, eV": {"r²SCAN": 1.26, "PBEsol": 1.33, "RPBE": 1.07, "optB86b-vdW": 1.24}, "the path's highest hop that moves the guest": {"in which": "the guest moves 2.42 Å", "its top over the lowest pair, eV": {"r²SCAN": 1.18, "PBEsol": 1.33, "RPBE": 1.07, "optB86b-vdW": 1.23}}, "directions": "That barrier is for travel along [0 1 0] or any equivalent. A vacancy that goes further than 4.6 Å from the guest wasn't tried, and might open more directions at that barrier.", "migration barrier within the (1 0 0) plane or any equivalent (an upper bound), eV": {"r²SCAN": 1.42, "PBEsol": 1.59, "RPBE": 1.37, "optB86b-vdW": 1.54}, "migration barrier in all three dimensions (an upper bound), eV": {"r²SCAN": 1.75, "PBEsol": 2.0, "RPBE": 1.67, "optB86b-vdW": 1.88}, "agreement": "r²SCAN, PBEsol, RPBE and optB86b-vdW put the migration barrier from 1.07 to 1.33 eV, a spread of 20% of r²SCAN's value."}, "rates": {"about": "Each is log₁₀ of a rate in s⁻¹, as ν exp(−E/kT) with that functional's energy. ν is 4.3 THz, the frequency in a sine-shaped well of the limiting hop's r²SCAN height, length and mass. That leaves out the entropy and the number of equivalent hops, which can add two or more decades, and an error of 0.1 eV is 0.75 decades at 400 °C.", "one pair's passages over the highest saddle": {"100 °C": {"r²SCAN": -5.0, "PBEsol": -5.3, "RPBE": -1.9, "optB86b-vdW": -4.0}, "400 °C": {"r²SCAN": 2.9, "PBEsol": 2.7, "RPBE": 4.6, "optB86b-vdW": 3.4}, "800 °C": {"r²SCAN": 6.5, "PBEsol": 6.4, "RPBE": 7.6, "optB86b-vdW": 6.8}}}, "the lowest form, in r²SCAN": {"form": "The guest is on a site of Ni, 0.08 Å from its centre. Empty site: Ni (4.1 Å from the guest).", "guest's nearest atoms' distances, Å": {"Si": [2.36, 2.39, 2.43, 2.51, 2.6], "Ni": [2.56, 2.57, 2.58, 2.59, 2.59, 2.62, 2.68, 2.76]}, "guest's Bader charge, e": 0.26, "guest's Bader volume, Å³": 10.4, "guest's moment, μB": 2.16, "relaxation volume, Å³": -3.2, "atoms around the guest (x y z from it, Å)": "Si -1.27 1.91 -0.58; Si 0.90 0.05 -2.21; Si -1.51 -1.79 -0.62; Si 1.19 -1.80 1.28; Ni 1.53 -1.81 -0.99; Ni -2.48 0.06 0.64; Ni 2.49 0.05 0.68; Ni 1.46 1.91 -0.97; Ni 0.62 0.05 2.52; Si 1.22 1.89 1.30; Ni -1.87 0.10 -1.83; Ni -1.10 -1.79 1.66; Ni -1.05 1.90 1.70; Ni -0.42 -1.78 -2.75; Si -1.64 0.05 2.91; Ni -0.40 1.91 -2.81"}, "the highest saddle, in r²SCAN": {"on a hop in which": "an atom of Ni moves 2.3 Å", "that atom's nearest atoms' distances, Å": {"Si": [2.19, 2.19, 2.24], "Ni": [2.4, 2.41, 2.48, 2.74]}, "guest's nearest atoms' distances, Å": {"Si": [2.29, 2.3, 2.33, 2.35, 2.51], "Ni": [2.57, 2.62, 2.62, 2.65, 2.66, 2.72, 2.75]}, "guest's Bader charge, e": -0.05, "guest's Bader volume, Å³": 11.2, "guest's moment, μB": 1.78, "relaxation volume, Å³": -1.0, "guest's moment in the other methods, μB": {"PBEsol": 0.71, "RPBE": 1.36, "optB86b-vdW": 0.96}, "atoms around the guest (x y z from it, Å)": "Si 0.55 1.78 -1.32; Si 0.11 -0.14 2.29; Si -2.32 -0.07 0.29; Si 0.55 -1.89 -1.27; Si 2.49 0.01 0.31; Ni 1.38 -1.94 0.98; Ni -0.70 -0.06 -2.52; Ni -1.12 1.80 1.55; Ni 1.79 -0.05 -1.95; Ni -1.73 1.79 -0.93; Ni -1.10 -1.96 1.53; Ni -1.74 -1.93 -0.93; Ni 1.17 1.76 2.51"}, "path": {"about": "Energies here are r²SCAN's with the quicker settings, over form A, which is the lowest with the final ones. These hops can be repeated without end, and each round advances the guest by 3.7 Å along [0 1 0] on average.", "forms": {"A": {"energy, eV": 0.0, "form": "The guest is on a site of Ni, 0.08 Å from its centre. Empty site: Ni (4.1 Å from the guest)."}, "B": {"energy, eV": 0.05, "form": "The guest is on a site of Ni, 0.14 Å from its centre. Empty site: Ni (2.4 Å from the guest)."}, "C": {"energy, eV": 0.07, "form": "The guest is on a site of Ni, 0.02 Å from its centre. Empty site: Ni (4.5 Å from the guest)."}, "D": {"energy, eV": 0.06, "form": "The guest is on a site of Ni, 0.02 Å from its centre. Empty site: Ni (4.5 Å from the guest)."}, "E": {"energy, eV": 0.06, "form": "The guest is on a site of Ni, 0.03 Å from its centre. Empty site: Ni (3.7 Å from the guest)."}, "F": {"energy, eV": 0.11, "form": "The guest is on a site of Ni, 0.07 Å from its centre. Empty site: Ni (2.5 Å from the guest)."}, "G": {"energy, eV": 0.31, "form": "The guest is on a site of Ni, 0.06 Å from its centre. Empty site: Ni (2.5 Å from the guest)."}, "H": {"energy, eV": 0.17, "form": "The guest is on a site of Ni, 0.1 Å from its centre. Empty site: Ni (3.9 Å from the guest)."}, "I": {"energy, eV": 0.28, "form": "The guest is on a site of Ni, 0.04 Å from its centre. Empty site: Ni (4.6 Å from the guest)."}}, "hops": [{"from": "B", "to": "C", "in which": "an atom of Ni moves 2.52 Å", "top, eV": 0.96}, {"from": "C", "to": "D", "in which": "an atom of Ni moves 2.51 Å", "top, eV": 1.0}, {"from": "D", "to": "E", "in which": "an atom of Ni moves 2.36 Å", "top, eV": 1.17}, {"from": "E", "to": "F", "in which": "an atom of Ni moves 2.49 Å", "top, eV": 0.94}, {"from": "F", "to": "G", "in which": "the guest moves 2.42 Å", "top, eV": 1.15}, {"from": "G", "to": "H", "in which": "an atom of Ni moves 2.3 Å", "top, eV": 1.34}, {"from": "H", "to": "I", "in which": "an atom of Ni moves 2.52 Å", "top, eV": 1.17}, {"from": "I", "to": "H", "in which": "an atom of Ni moves 2.52 Å", "top, eV": 1.17}, {"from": "H", "to": "G", "in which": "an atom of Ni moves 2.3 Å", "top, eV": 1.34}, {"from": "G", "to": "F", "in which": "the guest moves 2.42 Å", "top, eV": 1.15}, {"from": "F", "to": "E", "in which": "an atom of Ni moves 2.49 Å", "top, eV": 0.94}, {"from": "E", "to": "D", "in which": "an atom of Ni moves 2.36 Å", "top, eV": 1.17}, {"from": "D", "to": "C", "in which": "an atom of Ni moves 2.51 Å", "top, eV": 1.0}, {"from": "C", "to": "B", "in which": "an atom of Ni moves 2.52 Å", "top, eV": 0.96}]}, "run_times": ["r²SCAN relaxation of the perfect supercell, in our DFT code (96 atoms): 31 s on 16 vCPUs (AMD EPYC).", "r²SCAN single points at the full cutoff, on the fine mesh with a search for lower electronic states, and on the coarse mesh, in our DFT code, 15 runs (95 to 96 atoms): 26 to 34 s each on one H100.", "single points in PBEsol, RPBE, optB86b-vdW, in our DFT code, 4 runs (95 to 96 atoms): 11 to 220 s each on one H100.", "relaxations of a reference crystal or molecule in each functional, in our DFT code, 8 runs (1 to 12 atoms): 6 to 52 s each on 8 vCPUs (AMD EPYC).", "a search for forms and paths with the learned potential PET-OMat-S 1.0, which only proposes structures (95 atoms): 428 s on 8 vCPUs (Intel Xeon).", "a stretch of the search for the lowest path, which is many r²SCAN relaxations and elastic bands, in our DFT code (95 atoms): 604 s on one H100.", "a search for single sites' forms with the learned potential PET-OMat-S 1.0, which only proposes structures, 2 runs (95 to 96 atoms): 67 to 501 s each on 4 vCPUs (AMD EPYC).", "r²SCAN relaxations of one site, in our DFT code, 2 runs (95 to 96 atoms): 171 to 306 s each on 8 vCPUs (AMD EPYC, Intel Xeon 6975P-C)."]}